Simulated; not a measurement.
{"formula": "LaMgCdGe2", "space_group": "I-4m2", "property": "orbital make-up of the electronic states", "method": {"name": "r²SCAN, with Löwdin's projections of the states", "program": "our DFT code", "known_error": "In our tests on 61 crystals, our DFT code and VASP agreed within 0.05 eV on a centre and 1 point on a share nine times in ten, but another choice of orbitals often changes a share by 10 to 60% of itself, and typically moves a centre by 0.1 eV, or by 0.3 for an early metal's d and 0.7 for a metal's p."}, "notes": ["Our DFT code projects the states on free atoms' orbitals, made orthogonal by Löwdin's method, and our own script averages over energy, so counts and shares are approximate.", "A shell's centre is the mean energy of the middle 80% of its filled states, over all its element's atoms, and its marks are the means around their 10% and 90% points. Its count includes its share of the bonds, so a formally empty shell has one too.", "In our tests against measurement (in arXiv:1505.05245 and arXiv:2007.11150), r²SCAN put the d states of Zn and Cd 1.6 to 3.2 eV too high.", "Energies are from the Fermi level, and states are counted down to −12 eV, or −17 for La 5d, Cd 4d, Ge 4s and Ge 4p. A shell may have gaps between its marks, so its centre is a mean and needn't be a level. Weight in a distant band can pull a mark far out, and the centre too.", "Densities of states are of both spins, and are converged to about 5%, except beside narrow peaks and in dips. Those at the Fermi level are averaged over about 0.1 eV, so beside a steep edge they take in its tail.", "The rest of the states lies in shells that aren't named, such as most elements' outer s, or in no orbital, as between the atoms. Most metals' empty p shells aren't projected on, so their neighbours' counts and shares take in part of that weight.", "The d shell of La is wide enough to take in part of the neighbours' states, so its weight in the filled states and at the Fermi level can be too high.", "The f shell of La is empty in the free atom, so its count is mixed in from other states, and its weight in the filled states and at the Fermi level depends much on the projection."], "structure": {"cell": {"a": 4.337, "c": 12.036}, "sites": [["La", "2a", 0, 0, 0], ["Mg", "2c", 0, 0.5, 0.25], ["Cd", "2d", 0, 0.5, 0.75], ["Ge", "4e", 0, 0, 0.3936]], "relaxed_in": "r²SCAN", "starting_structure": "a calculated one from the Alexandria database"}, "values": {"filled_shells": {"La 5d": {"electrons_per_atom": 2.3, "centre_eV": -2.34, "lower_mark_eV": -7.8, "upper_mark_eV": -0.3}, "La 4f": {"electrons_per_atom": 0.2, "centre_eV": -1.38, "lower_mark_eV": -4.8, "upper_mark_eV": -0.1}, "Cd 4d": {"electrons_per_atom": 9.9, "centre_eV": -9.42, "lower_mark_eV": -9.9, "upper_mark_eV": -8.9}, "Ge 4s": {"electrons_per_atom": 1.5, "centre_eV": -8.64, "lower_mark_eV": -10.5, "upper_mark_eV": -3.3}, "Ge 4p": {"electrons_per_atom": 3.4, "centre_eV": -2.79, "lower_mark_eV": -6.1, "upper_mark_eV": -0.9}}, "states_at_the_fermi_level_per_eV_per_atom": 0.43, "mean_states_per_eV_per_atom_in_ranges_from_the_fermi_level": {"−1.5 to 0 eV": 0.35, "−0.3 to 0 eV": 0.43, "0 to 0.3 eV": 0.34, "0 to 1.5 eV": 0.41}, "shares_at_the_fermi_level_percent": {"La 5d": 37, "Ge 4p": 36, "La 4f": 6, "Ge 4s": 5, "Cd 4d": 1, "the rest": 14}, "states_at_the_fermi_level_per_eV_per_atom_of_its_element": {"La 5d": 0.79, "La 4f": 0.14, "Cd 4d": 0.018, "Ge 4s": 0.053, "Ge 4p": 0.39}}, "ground_state": {"method": "r²SCAN", "program": "our DFT code", "energy_above_hull_meV_per_atom": 28, "magnetic_order": "none"}, "notes_on_the_results": {"notes": ["Within 1.5 eV of the Fermi level the density of states, per eV and atom and averaged over about 0.1 eV, is highest (1.13) at the upper end of that range. Within 1.5 eV of the Fermi level it is lowest (0.23) at +0.35 eV."]}, "run_times": {"this_property": ["Our DFT code, r²SCAN single point with density of states (5 atoms, 9×9×9 k-mesh, 16×16×16 k-mesh for the density of states): 92 s on 4 vCPUs (Intel Xeon)."]}}